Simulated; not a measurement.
{"formula": "Y2ScInS6", "space_group": "R3", "property": "point defect", "of": {"defect": "F on S's site", "site": ["S", "9b", 0.0415, 0.348, 0.7683]}, "method": {"name": "r²SCAN supercell at one k-point, searched from several starting structures in PBEsol, corrected for its size, and set against HSE06's band edges", "program": "VASP 6.6.1, with our DFT code for the band edges and the permittivity, and pydefect 0.10.1 for the correction"}, "notes": ["Charges from +1 to −1 were calculated, in a supercell of 50 atoms whose images lie 9.8 Å apart. There, at one mean-value k-point, away from Γ, VASP relaxed twelve defect structures with PBEsol, and then, with r²SCAN, the best at each charge that the defect held. A relaxation stops, often at its first step in the second functional, once it is predicted to gain under 4 meV more in the first or 8 meV in the second, and that gain is counted. One that runs out of steps may have up to 50 meV left. The size correction (after Kumagai and Oba) uses a static permittivity of 18 to 20 by axis. Of two sites it is on the one that is lowest at a charge of +1, by 0.21 eV in PBEsol. Its other charges were started only there, and on another site its levels may differ.", "The remaining notes are on the crystal's structure and ground state.", "The gap in r²SCAN is typically 20 to 30% too narrow, by our tests."], "caution": "Some of these results are doubtful; see the notes after them.", "values": {"host_band_gap_eV": 2.65, "stable_charges": [1, -1], "transition_levels": [{"charges": "+1/-1", "above_valence_band_eV": 2.36, "below_conduction_band_eV": 0.28}], "formation_energy_with_fermi_level_at_valence_band_top_eV": {"+1": -0.89, "-1": 3.83}, "formation_energy_with_fermi_level_in_mid_gap_eV": 0.43, "growth_for_these_energies": {"favours_the_defect": "most", "chemical_potentials_from_elements_at_0_K_eV": {"F": -4.54, "S": -1.03}, "in_equilibrium_with": ["the phases into which the crystal would decompose, in its place", "solid In₂S₃ from the Materials Project", "solid Y₂S₃ (structure by analogy)", "solid InS from the Materials Project", "solid YSF from the Materials Project"]}}, "structure": {"cell": {"a": 6.731, "c": 17.961}, "sites": [["Y", "3a", 0, 0, 0], ["Y", "3a", 0, 0, 0.4954], ["Sc", "3a", 0, 0, 0.6978], ["In", "3a", 0, 0, 0.2024], ["S", "9b", 0.0415, 0.348, 0.7683], ["S", "9b", 0.0427, 0.684, 0.2684]], "relaxed_in": "r²SCAN", "starting_structure": "a calculated one from the Alexandria database"}, "ground_state": {"method": "r²SCAN", "program": "our DFT code", "energy_above_hull_meV_per_atom": 52, "magnetic_order": "none"}, "notes_on_the_results": {"notes": ["Aligned by the mean electrostatic potential, HSE06's valence-band top lies 0.36 eV below r²SCAN's, and its conduction-band bottom 0.22 eV above r²SCAN's, whose gap is 2.06 eV with the supercell's settings. Unless it is said below, a deep level stays put while those edges move, so its depth changes by that edge's shift.", "The level (+1/−1) takes more than one electron at once (negative U), and there the charge 0 lies 0.25 eV higher by a hydrogen-like estimate.", "At a charge of +1, it has 1 Sc at 2.12 Å and 1 Y at 2.28 Å, where S had 1 Sc at 2.55 Å, 2 Y at 2.70 to 2.75 Å and 1 In at 2.74 Å (of which 1 Y is now 3.22 Å away and 1 In is now 3.60 Å away), and lies 0.5 Å off the site. At a charge of −1, it has 1 Sc at 2.14 Å and 2 Y at 2.37 to 2.90 Å, where S had 1 Sc at 2.55 Å, 2 Y at 2.70 to 2.75 Å and 1 In at 2.74 Å (of which 1 In is now 3.28 Å away), and lies 0.6 Å off the site.", "These energies put the crystal 52 meV per atom above its competing phases of other formulas, so it is taken as level with them, which narrows the chemical potentials' range or fixes them.", "F₂ is taken as no richer than at 1000 K and 1 bar, and all else is at 0 K. With the Fermi level less than 0.89 eV above the valence-band top its energy is below zero, so it would form until it had pushed the Fermi level back. No growth is in equilibrium with so unstable a crystal. Its own atoms' chemical potentials are on average 0.05 eV higher than those that are used, and one element's may be many times that, which would shift the formation energies, but not the levels.", "Only the nearest neighbours are listed, so longer bonds may be left out. HSE06 often makes so wide a gap too narrow, by a few tenths of an eV or, in the widest, by over 2 eV, so levels may lie further from one edge or both than is given, and one just inside the true gap may be missed. The edges' error also passes into the formation energies of charged states, and of those with a shallow or localised carrier."], "on_the_method": {"known_error": "Twenty donors' levels were 0.15 eV from measured ones on average, but the seven deeper than 0.1 eV were 0.4 off and the worst 1.4; formation energies were 0.5 eV off for Schottky and Frenkel pairs, nearly all in halides, and a like calculation of neutral oxygen vacancies was 0.8 eV off."}}, "run_times": {"this_property": ["Our DFT code, r²SCAN single point (10 atoms, 50 k-points): 8 s on 4 vCPUs (Intel Xeon).", "Our DFT code, HSE06 single point with band energies (10 atoms, 50 k-points, bands at 2 k-points): 43 s on 16 vCPUs (AMD EPYC).", "Our DFT code, r²SCAN single point with band energies (10 atoms, 98 k-points, bands at 4 k-points): 13 s on 4 vCPUs (Intel Xeon).", "Our DFT code, r²SCAN DFPT Γ-point phonons, permittivity and Born charges with their ground state (10 atoms, 4×4×4 k-mesh, further k-points of its own for the field's response): 39 s on 16 vCPUs (Intel Xeon).", "pydefect, finite-size charge corrections, 11 runs: 2 to 3 s each on 4 vCPUs (AMD EPYC), summing to 30 s.", "Its runs, timed or not, include those on the perfect crystal, and any on an element, but not those behind its hull of competing phases."]}}